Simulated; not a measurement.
{"material": "amorphous SiO₂/largely crystalline HfO₂ with an oxide layer of 75% Nd and 25% Dy", "family": "dipole layers between amorphous silica and largely crystalline hafnia", "design": {"dopant": "Dy", "codopant": "Nd", "share": 75}, "added_cations_1e14_per_cm2": {"Dy": 1.81, "Nd": 5.44}, "method": "Learned potentials made this structure. NEP89 quenched the two films, and PET-MAD relaxed them, and then, with every mass set to 25 u, melted the middle of the stack at 5000 K, held it at 3200 K for 4.5 ps, cooled it to 1400 K in 9 ps and then to 100 K, and relaxed it. r²SCAN in our DFT code at 500 eV (PAW, Γ point, dipole correction) then relaxed it for up to 12 steps, towards 0.12 eV/Å. Atoms tagged 0 stayed where the potentials put them, and those tagged 2 moved as one body. The undoped stacks' and crystalline oxides' values were calculated beforehand in our DFT code, with the same PAW files. A threshold shift is the vacuum step of a blank, which is the same stack with a layer of HfO₂, less this stack's. The learned potential is poor for open 4f shells, so it melted Y in place of Dy, and only the DFT relaxation tells the two apart. There Dy is trivalent, with its 4f electrons held in the core, so their levels are left out of the gap. The learned potential is poor for open 4f shells, so it melted La in place of Nd, and only the DFT relaxation tells the two apart. There Nd is trivalent, with its 4f electrons held in the core, so their levels are left out of the gap.", "check_against_measurements": "This method missed its check: for six elements, differences between mean shifts were 0.32 V off, where 0.25 was allowed and predicting no change gives 0.44. That supports a large change's direction, and not its size. The other quantities are unchecked. Measured with Dy alone, in other stacks: about −0.25 V from a 1 nm cap, of which an unknown share reached the interface (Van Elshocht et al., Journal of Vacuum Science and Technology B 27, 209, 2009). No measured shift was compared for Nd.", "limits": "There is no silicon channel, gate metal or fixed charge, and the layer was put at the interface by hand. The potentials have no explicit long-range electrostatics. PET-MAD's energies favour large dipoles more than r²SCAN's do, so it probably exaggerates differences between layers. The slab's free faces can set its gap. The melt's height is fixed by an assumed volume for each oxide, which the added thickness mostly repeats.", "note": "This is one small glass. Its step scatters from glass to glass by 0.6 to 1.2 V, depending on the layer, so only the mean of many is a prediction. A state's shares are as our DFT code divides it among the atoms, and another division would give other shares.", "caution": "Some of these results are doubtful; see the notes after them.", "zero_of_the_shifts": "The blank only adds HfO₂ to HfO₂, which should shift nothing, yet its vacuum step lies 0.26 ± 0.05 V from that of the stack with no layer, for an unknown cause. So the zero of these shifts is unsure by about that much, and those from the blank were mostly more negative than the measured ones.", "threshold_shift_of_all_cells_V": {"mean": -0.584, "standard_error": 0.072, "cells": 128, "mean_from_the_stack_with_no_layer": -0.319}, "r2SCAN": {"vacuum_step_hafnia_less_silica_eV": -0.642, "slab_gap_eV": 3.849, "highest_filled_state_shares": {"O": 0.95, "Si": 0.0, "Hf": 0.05, "Nd": 0.0, "Dy": 0.0}, "lowest_empty_state_shares": {"O": 0.53, "Si": 0.02, "Hf": 0.21, "Nd": 0.22, "Dy": 0.02}, "threshold_shift_V": -0.878, "largest_force_left_eV_per_angstrom": 0.046, "dopants": {"Dy": {"effective_coordination_number": 5.24, "oxygen_bond_angstrom": 2.231, "share_of_its_oxygens_on_Si": 0.55, "share_of_its_oxygens_on_Hf": 0.45}, "Nd": {"effective_coordination_number": 5.46, "oxygen_bond_angstrom": 2.4, "share_of_its_oxygens_on_Si": 0.44, "share_of_its_oxygens_on_Hf": 0.6}}, "Si_O_Si_bridges": 41, "oxygens_on_one_Si": 14, "O_O_bonds": 0}, "structure_from_the_learned_potentials": {"cell_angstrom": [10.5, 10.5, 30.0], "elements": "O Si O Si O O O Si O O Si Si O O Si Si O Si O Si O O O O O O Si O O Si Si O Si O O O O O O O O O Si O Si Si Si Si O O O O O O O O Si Si O O O O Si Si O O Si O O O O Si O O Hf O Hf O O O O O O O Hf Hf O Hf O O O O O O O O O O O Hf O Hf O O O Hf Hf O Hf O Hf O O O O Hf O O O O O Hf Hf Hf O Hf O Hf O O O O O Hf Hf O Hf Hf Hf O Hf O Hf O Nd O O O Nd O Dy O Dy Nd O Nd O Nd O O O O Nd O", "tags": "10011010111001110001011000111001110010000001100101111000100010110011111012112111111111122212211122222221211122212221212122211111222121122221112211111111111111111111", "positions_angstrom": [[7.219, 4.921, 16.927], [8.084, 5.656, 6.866], [2.458, 1.23, 8.062], [9.993, 3.95, 14.916], [4.182, 6.323, 10.251], [4.621, 7.228, 5.771], [2.502, 2.9, 10.152], [8.967, 0.831, 7.45], [7.488, 4.895, 13.436], [5.806, 8.266, 10.728], [1.96, 1.78, 11.255], [7.81, 8.662, 7.067], [7.625, 8.585, 8.701], [8.188, 6.342, 11.022], [4.826, 7.24, 11.424], [6.654, 9.256, 9.824], [8.011, 5.58, 8.494], [2.859, 3.557, 6.033], [8.404, 7.239, 6.539], [9.557, 7.07, 14.85], [5.014, 1.647, 7.509], [1.662, 7.195, 11.038], [3.002, 1.516, 12.444], [6.356, 9.006, 6.435], [0.539, 3.223, 8.23], [4.599, 8.04, 8.234], [6.797, 2.626, 11.17], [9.872, 4.505, 10.675], [8.0, 7.488, 14.851], [5.016, 5.669, 6.185], [3.93, 6.607, 8.661], [8.628, 0.65, 13.238], [1.242, 7.386, 9.532], [8.596, 0.892, 16.961], [9.648, 1.973, 6.502], [4.716, 5.544, 7.763], [1.66, 0.509, 10.37], [10.43, 6.488, 9.218], [6.643, 5.344, 6.101], [5.637, 10.237, 9.024], [2.336, 6.854, 8.418], [2.965, 3.714, 7.644], [6.07, 1.26, 8.656], [8.272, 1.975, 11.08], [7.205, 5.43, 11.964], [10.417, 3.417, 6.712], [4.815, 8.59, 6.705], [8.611, 0.458, 11.648], [9.85, 0.458, 8.745], [9.922, 10.174, 11.182], [7.389, 10.099, 11.002], [6.145, 2.28, 12.666], [3.906, 7.961, 12.538], [3.967, 4.629, 5.438], [7.546, 1.38, 8.008], [0.984, 8.976, 9.31], [0.968, 8.081, 17.038], [3.644, 0.997, 6.92], [3.87, 9.921, 6.49], [9.304, 4.615, 6.481], [6.788, 4.21, 10.979], [1.226, 3.705, 5.729], [9.121, 5.718, 9.793], [0.28, 3.964, 11.926], [8.76, 9.914, 6.662], [3.258, 1.998, 5.673], [0.323, 10.292, 9.85], [1.562, 7.637, 20.941], [5.838, 2.123, 9.989], [9.956, 4.048, 13.319], [10.02, 7.944, 16.177], [2.073, 2.758, 8.597], [2.718, 1.937, 18.248], [3.171, 9.178, 22.74], [7.677, 2.679, 17.281], [8.003, 7.476, 18.402], [1.418, 8.064, 23.026], [2.233, 7.437, 16.196], [9.567, 3.482, 18.027], [5.684, 6.382, 19.754], [7.532, 10.476, 20.108], [8.435, 8.08, 20.964], [7.028, 3.542, 19.095], [0.54, 7.037, 18.251], [4.139, 8.393, 17.068], [3.171, 3.19, 19.802], [3.977, 10.377, 16.286], [10.169, 0.151, 24.128], [8.418, 4.248, 24.555], [4.916, 4.248, 24.562], [4.836, 2.616, 20.776], [8.42, 1.443, 24.503], [1.421, 9.502, 24.552], [3.606, 2.782, 15.391], [6.089, 1.414, 18.22], [10.285, 1.425, 19.481], [10.168, 9.178, 22.739], [8.417, 9.5, 24.554], [4.918, 6.691, 24.505], [3.17, 5.398, 24.131], [10.166, 1.401, 22.544], [3.171, 0.148, 24.131], [1.416, 6.692, 24.497], [9.711, 5.414, 19.867], [1.414, 1.444, 24.501], [10.243, 7.376, 20.238], [9.982, 3.431, 20.042], [8.742, 2.982, 15.338], [6.669, 0.149, 24.131], [3.171, 3.928, 22.74], [8.417, 2.813, 23.029], [10.312, 9.302, 19.666], [6.665, 3.929, 22.741], [3.17, 1.402, 22.549], [4.919, 9.499, 24.558], [7.366, 1.821, 14.25], [6.663, 6.652, 22.549], [3.533, 5.46, 14.366], [6.666, 9.18, 22.738], [3.173, 8.026, 18.719], [10.168, 6.651, 22.544], [8.417, 8.064, 23.028], [6.667, 5.397, 24.132], [3.45, 7.025, 20.349], [5.818, 8.89, 18.099], [6.669, 8.185, 19.874], [4.399, 3.667, 17.954], [4.435, 1.776, 16.925], [1.421, 4.25, 24.554], [3.17, 6.652, 22.547], [4.922, 1.442, 24.507], [8.437, 2.487, 20.941], [8.42, 6.69, 24.498], [9.459, 0.129, 20.703], [5.761, 5.074, 18.328], [10.17, 3.926, 22.739], [4.918, 8.061, 23.03], [1.42, 2.813, 23.027], [10.17, 5.398, 24.128], [1.374, 3.167, 20.739], [6.602, 1.824, 20.192], [6.216, 2.531, 15.85], [4.918, 2.811, 23.031], [6.667, 1.403, 22.547], [6.072, 6.096, 14.92], [1.164, 9.653, 17.168], [4.726, 6.249, 16.99], [4.9, 8.348, 20.941], [2.73, 4.921, 16.444], [9.718, 5.503, 15.485], [9.147, 5.783, 17.722], [5.782, 6.23, 12.296], [2.017, 6.708, 12.996], [4.567, 9.917, 13.976], [1.737, 4.612, 12.3], [3.835, 3.515, 13.206], [0.533, 2.368, 11.745], [7.593, 9.294, 16.586], [3.161, 5.149, 19.616], [6.514, 0.127, 14.754], [5.243, 8.249, 15.269], [0.843, 3.479, 15.649], [0.527, 1.282, 17.285], [0.059, 7.228, 13.659]]}, "structure_after_r2SCAN": {"cell_angstrom": [10.5, 10.5, 30.0], "elements": "O Si O Si O O O Si O O Si Si O O Si Si O Si O Si O O O O O O Si O O Si Si O Si O O O O O O O O O Si O Si Si Si Si O O O O O O O O Si Si O O O O Si Si O O Si O O O O Si O O Hf O Hf O O O O O O O Hf Hf O Hf O O O O O O O O O O O Hf O Hf O O O Hf Hf O Hf O Hf O O O O Hf O O O O O Hf Hf Hf O Hf O Hf O O O O O Hf Hf O Hf Hf Hf O Hf O Hf O Nd O O O Nd O Dy O Dy Nd O Nd O Nd O O O O Nd O", "tags": "10011010111001110001011000111001110010000001100101111000100010110011111012112111111111122212211122222221211122212221212122211111222121122221112211111111111111111111", "positions_angstrom": [[6.844, 5.235, 16.678], [8.084, 5.656, 6.866], [2.458, 1.23, 8.062], [9.745, 4.238, 14.828], [4.167, 6.361, 10.249], [4.621, 7.228, 5.771], [2.482, 2.918, 10.155], [8.967, 0.831, 7.45], [7.258, 4.87, 13.411], [5.83, 8.284, 10.705], [1.947, 1.812, 11.275], [7.81, 8.662, 7.067], [7.625, 8.585, 8.701], [8.182, 6.352, 11.045], [4.767, 7.344, 11.395], [6.675, 9.282, 9.824], [8.011, 5.58, 8.494], [2.859, 3.557, 6.033], [8.404, 7.239, 6.539], [9.269, 7.341, 14.559], [5.014, 1.647, 7.509], [1.684, 7.218, 11.013], [3.024, 1.564, 12.441], [6.356, 9.006, 6.435], [0.539, 3.223, 8.23], [4.599, 8.04, 8.234], [6.718, 2.731, 11.096], [9.861, 4.498, 10.616], [7.704, 7.719, 14.501], [5.016, 5.669, 6.185], [3.93, 6.607, 8.661], [8.542, 0.827, 13.227], [1.24, 7.386, 9.518], [8.168, 1.172, 16.694], [9.648, 1.973, 6.502], [4.716, 5.544, 7.763], [1.639, 0.527, 10.405], [10.43, 6.488, 9.218], [6.643, 5.344, 6.101], [5.637, 10.237, 9.024], [2.336, 6.854, 8.418], [2.965, 3.714, 7.644], [6.07, 1.26, 8.656], [8.196, 2.07, 11.041], [7.108, 5.48, 11.941], [10.417, 3.417, 6.712], [4.815, 8.59, 6.705], [8.57, 0.567, 11.649], [9.85, 0.458, 8.745], [9.897, 10.273, 11.204], [7.39, 10.164, 10.978], [5.979, 2.423, 12.538], [3.836, 8.146, 12.439], [3.967, 4.629, 5.438], [7.546, 1.38, 8.008], [0.984, 8.976, 9.31], [0.624, 8.433, 16.709], [3.644, 0.997, 6.92], [3.87, 9.921, 6.49], [9.304, 4.615, 6.481], [6.719, 4.314, 10.877], [1.226, 3.705, 5.729], [9.105, 5.733, 9.798], [0.245, 4.038, 11.912], [8.76, 9.914, 6.662], [3.258, 1.998, 5.673], [0.309, 10.294, 9.866], [1.155, 8.102, 20.633], [5.785, 2.179, 9.925], [9.826, 4.192, 13.229], [9.661, 8.284, 15.861], [2.073, 2.758, 8.597], [2.315, 2.31, 17.958], [2.749, 9.638, 22.442], [7.285, 2.998, 17.079], [7.575, 7.789, 18.114], [0.996, 8.524, 22.728], [1.869, 7.718, 15.864], [9.14, 3.839, 17.825], [5.248, 6.786, 19.518], [7.126, 10.892, 19.871], [8.039, 8.516, 20.663], [6.621, 3.921, 18.866], [0.159, 7.438, 17.956], [3.848, 8.728, 16.776], [2.764, 3.579, 19.511], [3.67, 10.694, 15.951], [9.747, 0.611, 23.831], [7.996, 4.709, 24.257], [4.495, 4.708, 24.264], [4.418, 3.068, 20.508], [7.998, 1.903, 24.206], [0.999, 9.963, 24.255], [3.268, 3.104, 15.186], [5.661, 1.802, 18.012], [9.918, 1.827, 19.25], [9.746, 9.639, 22.442], [7.995, 9.961, 24.257], [4.496, 7.151, 24.207], [2.748, 5.858, 23.833], [9.744, 1.861, 22.246], [2.749, 0.608, 23.834], [0.994, 7.153, 24.2], [9.333, 5.82, 19.592], [0.993, 1.904, 24.203], [9.852, 7.795, 19.922], [9.59, 3.838, 19.811], [8.53, 3.243, 15.246], [6.247, 0.609, 23.833], [2.749, 4.389, 22.442], [7.995, 3.273, 22.731], [9.867, 9.716, 19.31], [6.243, 4.39, 22.443], [2.748, 1.862, 22.251], [4.497, 9.96, 24.26], [7.207, 2.055, 14.138], [6.241, 7.112, 22.251], [3.48, 5.704, 14.208], [6.244, 9.64, 22.441], [2.79, 8.411, 18.39], [9.746, 7.111, 22.247], [7.995, 8.524, 22.731], [6.245, 5.858, 23.835], [3.042, 7.437, 20.033], [5.471, 9.308, 17.823], [6.259, 8.592, 19.592], [4.046, 4.036, 17.682], [4.057, 2.074, 16.703], [0.999, 4.711, 24.257], [2.748, 7.112, 22.249], [4.5, 1.902, 24.209], [8.024, 2.913, 20.666], [7.998, 7.15, 24.201], [9.055, 0.509, 20.418], [5.406, 5.448, 18.123], [9.748, 4.387, 22.442], [4.497, 8.522, 22.732], [0.998, 3.273, 22.729], [9.748, 5.859, 23.83], [0.988, 3.589, 20.47], [6.185, 2.227, 19.98], [5.89, 2.793, 15.582], [4.496, 3.272, 22.734], [6.245, 1.864, 22.249], [5.81, 6.351, 14.776], [0.814, 10.012, 16.804], [4.407, 6.604, 16.765], [4.476, 8.787, 20.632], [2.511, 5.189, 16.239], [9.414, 5.805, 15.27], [8.789, 6.129, 17.46], [5.697, 6.317, 12.27], [1.888, 6.906, 13.02], [4.359, 10.202, 13.715], [1.671, 4.734, 12.316], [3.744, 3.72, 13.103], [0.549, 2.44, 11.8], [7.254, 9.517, 16.251], [2.742, 5.54, 19.282], [6.293, 0.37, 14.525], [5.083, 8.536, 15.102], [0.558, 3.837, 15.666], [0.095, 1.615, 17.086], [-0.173, 7.408, 13.401]]}, "notes_on_the_results": {"known_limit": "Where our DFT code holds a lanthanide's 4f shell in the core, it uses pslibrary's PAW files with an added f projector. That projector was set by agreement with VASP, so a repeat in VASP isn't wholly independent. "}, "run_times": ["melt and quench of 2 cells with the learned potential PET-MAD, 64 runs (164 atoms): 2,217 to 6,336 s each on 4 vCPUs (AMD EPYC, Intel Xeon).", "r²SCAN relaxation in our DFT code, 128 runs (164 atoms): 153 to 1,060 s each on 16 vCPUs (AMD EPYC, Intel Xeon).", "HSE06 single point in our DFT code, 4 runs (164 atoms): 430 to 1,171 s each on 16 vCPUs (AMD EPYC, Intel Xeon)."]}